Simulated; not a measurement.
{"formula": "NiCr5S8", "space_group": "P2/m", "property": "lattice thermal conductivity", "of": {"temperature_K": 300}, "method": {"name": "the phonons' Boltzmann equation with three-phonon, four-phonon and isotope scattering but none by electrons or spins, and wave-like tunnelling between branches, on forces from r²SCAN", "program": "The DFT code, phono3py 4.13 and FourPhonon 1.3, with our own scripts for the force constants", "known_error": "In our test on six metals, against the lattice's part in published calculations that have the electrons' scattering, three came within 15% and three were about 2 to 4 times too high, and four carbides and nitrides that we checked for their high values were 4 to 9 times too high."}, "notes": ["The crystal is taken as perfectly ordered, and any mixing of its elements on one kind of site, as in a solid solution, would usually lower the conductivity, and greatly if their masses differ widely.", "The conductivity is a mean over directions, for the perfect lattice as it is at 0 K, whether or not that survives to this temperature.", "The force constants were fitted to the forces in 100 randomly displaced supercells, without the long-range forces of Born charges, which need a gap.", "The forces are those of the ferrimagnetic state that was calculated, at 0 K. Heat that the spins carry is left out, and so is their scattering of phonons. That scattering would lower the lattice's part, above all where the spins are disordered.", "In r²SCAN the crystal has no gap, or one of under 0.1 eV. Heat that electrons carry, which is most of a good metal's, is left out, and so is their scattering of phonons. In our test, InAs, InSb and black phosphorus, whose calculated gaps are under 0.1 eV, came within 13% of their measured conductivities. Cu, TiC and θ-TaN came within 15% of the lattice's part in published calculations that have that scattering, but W was 4 times as high. Al was about 2 to 3.5 times as high as published even without it. TiN, HfN, TaC and NbC, which were checked for their high values, were 4 to 9 times as high as published lattice parts.", "The strongest bonds set the cubic forces' share, which says little of a loosely held atom.", "The carriers' medians are weighted by the heat that each mode carries, and that of the free path needn't be the product of the other two. These medians follow whichever modes still carry the heat, so more scattering can raise them.", "Branches are counted from the lowest at each wavevector.", "The phonons' mesh has 675 wavevectors, and a listed mode's share of the heat is that of all its equivalent wavevectors together. The modes nearest Γ also stand for the longer waves that the mesh misses, so their shares, and those of the lowest frequencies, depend on the mesh.", "Tunnelling between branches is in the conductivity, and is left out of the shares of the heat and of the medians.", "An element's sites are numbered in the order in which the structure lists them.", "The heat capacity and the diffusivity too are the vibrations' alone.", "The supercells' electrons are smeared by 0.2 eV, which weakens any anomaly that comes from the Fermi surface.", "Wavevectors q are in the reciprocal axes of the conventional cell.", "The remaining notes are on the crystal's structure and ground state.", "Without a U, r²SCAN can turn an insulating sulfide or selenide with moments into a metal, as r²SCAN did GaV₄S₈ in our tests, though most such metals had no gap in HSE06 either.", "r²SCAN can give a metal moments that are too large, or that the real one lacks, and can choose the wrong order.", "r²SCAN's large moments on Cr made several metals' volumes over 5% too large in our tests."], "caution": "The crystal's structure or ground state is in some doubt; see the notes after the results.", "structure": {"cell": {"a": 6.036, "b": 3.454, "c": 11.192, "beta": 91.24}, "sites": [["Ni", "1a", 0, 0, 0], ["Cr", "1h", 0.5, 0.5, 0.5], ["Cr", "2m", 0.0144, 0, 0.7429], ["Cr", "2n", 0.4855, 0.5, 0.77], ["S", "2m", 0.3227, 0, 0.8782], ["S", "2m", 0.3449, 0, 0.3659], ["S", "2n", 0.1565, 0.5, 0.1309], ["S", "2n", 0.1769, 0.5, 0.6296]], "relaxed_in": "r²SCAN", "starting_structure": "a calculated one from the Materials Project"}, "values": {"conductivity_W_per_m_K": 5.2, "conductivity_by_axis_W_per_m_K": {"a": 5.1, "b": 6.7, "c": 3.7}, "isotopically_pure_conductivity_W_per_m_K": 5.2, "conductivity_in_100_nm_grains_W_per_m_K": 3.7, "conductivity_by_axis_within_one_100_nm_grain_W_per_m_K": {"a": 3.3, "b": 5.3, "c": 2.4}, "frequency_below_which_heat_is_carried_in_100_nm_grains_cm-1": {"50%": 88, "90%": 186}, "percent_of_heat_by_the_lowest_three_branches_in_100_nm_grains": 54, "lattice_thermal_diffusivity_mm2_per_s": 2.3, "isochoric_heat_capacity_MJ_per_m3_K": 2.21, "heat_carriers": {"median_free_path_nm": 25, "median_speed_km_per_s": 3.3, "median_lifetime_ps": 7.0, "percent_of_heat_capacity_that_carries_half_the_heat": 1.1}, "frequency_below_which_heat_is_carried_cm-1": {"50%": 72, "90%": 172}, "percent_of_heat_by_frequency_cm-1": {"0 to 25": 4, "25 to 50": 27, "50 to 75": 22, "75 to 100": 18, "100 to 125": 8, "125 to 150": 6, "150 to 175": 6, "175 to 200": 4, "200 to 225": 2, "over 225": 3}, "percent_of_heat_by_branch": {"1": 18, "2": 23, "3": 24, "4": 8, "5": 6, "6": 3, "7 to 42": 19}, "modes_that_carry_the_most_heat": [{"branch": 3, "at": "q = (1/9, 0, 0)", "equivalent_wavevectors": 2, "frequency_cm-1": 37, "speed_km_per_s": 6.0, "lifetime_ps": 60, "percent_of_heat": 4.2}, {"branch": 3, "at": "q = (0, 0, 1/5)", "equivalent_wavevectors": 2, "frequency_cm-1": 34, "speed_km_per_s": 5.7, "lifetime_ps": 50, "percent_of_heat": 3.1}, {"branch": 3, "at": "q = (0, 1/15, 0)", "equivalent_wavevectors": 2, "frequency_cm-1": 42, "speed_km_per_s": 6.3, "lifetime_ps": 34, "percent_of_heat": 2.8}, {"branch": 3, "at": "q = (1/9, 1/15, 0)", "equivalent_wavevectors": 4, "frequency_cm-1": 55, "speed_km_per_s": 6.0, "lifetime_ps": 18, "percent_of_heat": 2.2}, {"branch": 2, "at": "q = (1/9, 0, 1/5)", "equivalent_wavevectors": 2, "frequency_cm-1": 29, "speed_km_per_s": 3.4, "lifetime_ps": 100, "percent_of_heat": 1.9}, {"branch": 1, "at": "q = (0, 1/15, 1/5)", "equivalent_wavevectors": 4, "frequency_cm-1": 30, "speed_km_per_s": 3.5, "lifetime_ps": 46, "percent_of_heat": 1.9}, {"branch": 1, "at": "q = (1/9, 0, −1/5)", "equivalent_wavevectors": 2, "frequency_cm-1": 29, "speed_km_per_s": 3.5, "lifetime_ps": 89, "percent_of_heat": 1.8}, {"branch": 2, "at": "q = (1/9, 0, 0)", "equivalent_wavevectors": 2, "frequency_cm-1": 23, "speed_km_per_s": 3.7, "lifetime_ps": 54, "percent_of_heat": 1.4}], "heat_capacity_weighted_anharmonic_linewidth_percent_of_frequency": 1.5, "cubic_forces_at_classical_thermal_displacements_percent_of_harmonic": 16, "four_phonon_percent_of_heat_carrying_phonons_scattering": 5, "tunnelling_percent_of_conductivity": 4}, "ground_state": {"method": "r²SCAN", "program": "dft", "energy_above_hull_meV_per_atom": 13, "magnetic_order": "ferrimagnetic", "kind_of_order_is_decided_in_this_method": false}, "notes_on_the_results": {"notes": ["The conductivity would be 6% higher without four-phonon scattering, and 1% lower in the relaxation-time approximation.", "Our own correction for the longest sound waves, which phono3py's mesh samples poorly, gives 12% of the conductivity.", "The grains' walls are taken to scatter every phonon. The conductivity in grains includes 0.23 W/(m K) of tunnelling, which was calculated again with the walls' scattering added to the modes' widths. The values by axis within one grain include tunnelling.", "Tunnelling isn't calculated again for the mean values without four-phonon scattering and with one isotope of each element, but is held at 0.22 W/(m K).", "By the fitted force constants, the lowest optical mode at Γ is 73 cm⁻¹, moving the atoms mostly along b, with 59% of its kinetic energy on Cr (31% on Cr3 and 29% on Cr2) and 41% on S (15% on S1 and 14% on S4); and the lowest mode of the waves that double the cell, at q = (0, 0, 1/2), is 46 cm⁻¹, moving the atoms mostly along b, with 42% of its kinetic energy on Cr (22% on Cr3 and 20% on Cr2), 40% on S (14% on S1 and 13% on S3) and 19% on Ni. A mode can be low because its atoms are heavy, so these shares needn't show which atom is held most loosely.", "A separate calculation of its harmonic spectrum, by frozen waves, found no imaginary mode at its own wavevectors.", "The remaining notes are on the crystal's structure and ground state.", "The magnetic order is undecided, since the lowest states are too close to rank with confidence."]}, "run_times": {"this_property": ["Drawing of randomly displaced supercells: 2 s on 4 vCPUs (AMD EPYC).", "r²SCAN single point, 104 runs (spin-polarised): from 31 s (42 atoms, 36 k-points) to 2.8 min (70 atoms, 36 k-points) on 16 vCPUs, summing to 2.0 h.", "phono3py and FourPhonon, phonon Boltzmann transport with three-phonon scattering and randomly sampled four-phonon processes, after a fit of force constants to given forces (14 atoms, 675 three-phonon q-points): 9.8 min on 16 vCPUs (Intel Xeon).", "Together these used 35 vCPU-hours."]}}